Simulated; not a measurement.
{"series": "Ions by the loss of X from PtX3, in the gas", "what_changes": "the ligand X", "about": "These values are gathered from the members' own records, and the series may have further members that aren't given here. A pair of members is compared in the methods that have both. The methods disagree on it if two put it in opposite orders, each by more than any stated margin, and it's otherwise too close to tell if one is within that margin. Signs are counted likewise. A percentage is null where the mean size is within the margin. Agreement between methods doesn't show that they're right.", "quantities": [{"quantity": "the threshold at 0 K of dissociative attachment, with the electron on what is lost, in eV", "methods_and_checks": ["A threshold is the least energy that an electron has to bring for the parts at rest, with no barrier or resonance calculated, and a negative one means that the step gives out energy. Single points in PySCF, in a triple-zeta basis with diffuse functions (quadruple zeta for CCSD(T)), on ωB97X-D3(BJ) structures, with a shared spin–orbit shift and, unless the value is vertical, zero-point energy. A member may never have been made. Each ion has the lowest form that any start reached. Other isomers weren't searched for, and may lie lower. Thresholds of attachment aren't checked against measurements."], "members": [{"member": "e⁻ + PtMe3 → PtMe2 + CH3⁻ (X = Me)", "ωB97M-V": 1.25, "PBE0-D3(BJ)": 1.38, "r²SCAN-D4": 1.42, "B2GP-PLYP-D3(BJ)": 1.25, "CCSD(T)": 1.14}, {"member": "e⁻ + PtF3 → PtF2 + F⁻ (X = F)", "ωB97M-V": -1.05, "PBE0-D3(BJ)": -0.96, "r²SCAN-D4": -0.85, "B2GP-PLYP-D3(BJ)": -1.16, "CCSD(T)": -1.17}, {"member": "e⁻ + PtCl3 → PtCl2 + Cl⁻ (X = Cl)", "ωB97M-V": -1.75, "PBE0-D3(BJ)": -1.6, "r²SCAN-D4": -1.57, "B2GP-PLYP-D3(BJ)": -1.6, "CCSD(T)": -1.72}, {"member": "e⁻ + PtBr3 → PtBr2 + Br⁻ (X = Br)", "ωB97M-V": -1.78, "PBE0-D3(BJ)": -1.63, "r²SCAN-D4": -1.63, "B2GP-PLYP-D3(BJ)": -1.51, "CCSD(T)": -1.74}, {"member": "e⁻ + PtI3 → PtI2 + I⁻ (X = I)", "ωB97M-V": -1.75, "PBE0-D3(BJ)": -1.55, "r²SCAN-D4": -1.58, "B2GP-PLYP-D3(BJ)": -1.26, "CCSD(T)": -1.65}], "agreement": {"margin": 0.05, "all methods": {"on_each_member's_sign": {"agree": 5, "disagree": 0}, "on_each_pair's_order": {"agree": 7, "disagree": 1, "too_close_to_tell": 2}}, "PBE0-D3(BJ) against ωB97M-V": {"on_each_member's_sign": {"agree": 5, "disagree": 0}, "on_each_pair's_order": {"agree": 7, "disagree": 0, "too_close_to_tell": 3}, "mean_difference": 0.144, "mean_absolute_difference_as_percent_of_the_mean_size": 9.5, "mean_absolute_difference_in_changes_between_members_as_percent_of_their_mean_size": 3.6}, "r²SCAN-D4 against ωB97M-V": {"on_each_member's_sign": {"agree": 5, "disagree": 0}, "on_each_pair's_order": {"agree": 7, "disagree": 0, "too_close_to_tell": 3}, "mean_difference": 0.174, "mean_absolute_difference_as_percent_of_the_mean_size": 11.5, "mean_absolute_difference_in_changes_between_members_as_percent_of_their_mean_size": 1.6}, "B2GP-PLYP-D3(BJ) against ωB97M-V": {"on_each_member's_sign": {"agree": 5, "disagree": 0}, "on_each_pair's_order": {"agree": 7, "disagree": 0, "too_close_to_tell": 3}, "mean_difference": 0.16, "mean_absolute_difference_as_percent_of_the_mean_size": 13.5, "mean_absolute_difference_in_changes_between_members_as_percent_of_their_mean_size": 21.7}, "CCSD(T) against ωB97M-V": {"on_each_member's_sign": {"agree": 5, "disagree": 0}, "on_each_pair's_order": {"agree": 7, "disagree": 0, "too_close_to_tell": 3}, "mean_difference": -0.012, "mean_absolute_difference_as_percent_of_the_mean_size": 5.3, "mean_absolute_difference_in_changes_between_members_as_percent_of_their_mean_size": 8.7}}}, {"quantity": "the threshold at 0 K of dissociative ionisation, in eV", "methods_and_checks": ["A threshold is the least energy that an electron has to bring for the parts at rest, with no barrier or resonance calculated, and a negative one means that the step gives out energy. Single points in PySCF, in a triple-zeta basis with diffuse functions (quadruple zeta for CCSD(T)), on ωB97X-D3(BJ) structures, with a shared spin–orbit shift and, unless the value is vertical, zero-point energy. A member may never have been made. Each ion has the lowest form that any start reached. Other isomers weren't searched for, and may lie lower. The check that follows covers only the members that are marked as within it. On 16 measured thresholds of dissociative ionisation (of halomethanes, three hydrides and three carbonyls), ωB97M-V is off by a mean of 0.25 eV (2.1%), which passes the limit of 3% that was set beforehand, as do its trends."], "members": [{"member": "e⁻ + PtMe3 → PtMe2⁺ + CH3 + 2 e⁻ (X = Me)", "ωB97M-V": 9.6, "PBE0-D3(BJ)": 9.61, "r²SCAN-D4": 9.64, "B2GP-PLYP-D3(BJ)": 9.63, "CCSD(T)": 9.66}, {"member": "e⁻ + PtF3 → PtF2⁺ + F + 2 e⁻ (X = F)", "ωB97M-V": 13.66, "PBE0-D3(BJ)": 13.56, "r²SCAN-D4": 13.82, "B2GP-PLYP-D3(BJ)": 13.62, "CCSD(T)": 13.72}, {"member": "e⁻ + PtCl3 → PtCl2⁺ + Cl + 2 e⁻ (X = Cl)", "ωB97M-V": 12.39, "PBE0-D3(BJ)": 12.31, "r²SCAN-D4": 12.44, "B2GP-PLYP-D3(BJ)": 12.33, "CCSD(T)": 12.42}, {"member": "e⁻ + PtBr3 → PtBr2⁺ + Br + 2 e⁻ (X = Br)", "note": "The methods disagree on the spin of PtBr2⁺: the quartet is lower in PBE0-D3(BJ) and r²SCAN-D4, by up to 0.10 eV. The relaxed PtBr2⁺ is taken as the doublet in every method.", "ωB97M-V": 11.55, "PBE0-D3(BJ)": 11.65, "r²SCAN-D4": 11.73, "B2GP-PLYP-D3(BJ)": 11.6, "CCSD(T)": 11.57}, {"member": "e⁻ + PtI3 → PtI2⁺ + I + 2 e⁻ (X = I)", "note": "The spin–orbit shift, which is only rough for a transition metal's ions, is 0.30 eV for this value.", "ωB97M-V": 10.44, "PBE0-D3(BJ)": 10.67, "r²SCAN-D4": 10.74, "B2GP-PLYP-D3(BJ)": 10.69, "CCSD(T)": 10.49}], "agreement": {"margin": 0.05, "all methods": {"on_each_member's_sign": {"agree": 5, "disagree": 0}, "on_each_pair's_order": {"agree": 10, "disagree": 0}}, "PBE0-D3(BJ) against ωB97M-V": {"on_each_member's_sign": {"agree": 5, "disagree": 0}, "on_each_pair's_order": {"agree": 10, "disagree": 0}, "mean_difference": 0.032, "mean_absolute_difference_as_percent_of_the_mean_size": 0.9, "mean_absolute_difference_in_changes_between_members_as_percent_of_their_mean_size": 8.3}, "r²SCAN-D4 against ωB97M-V": {"on_each_member's_sign": {"agree": 5, "disagree": 0}, "on_each_pair's_order": {"agree": 10, "disagree": 0}, "mean_difference": 0.146, "mean_absolute_difference_as_percent_of_the_mean_size": 1.3, "mean_absolute_difference_in_changes_between_members_as_percent_of_their_mean_size": 6.5}, "B2GP-PLYP-D3(BJ) against ωB97M-V": {"on_each_member's_sign": {"agree": 5, "disagree": 0}, "on_each_pair's_order": {"agree": 10, "disagree": 0}, "mean_difference": 0.046, "mean_absolute_difference_as_percent_of_the_mean_size": 0.7, "mean_absolute_difference_in_changes_between_members_as_percent_of_their_mean_size": 7.1}, "CCSD(T) against ωB97M-V": {"on_each_member's_sign": {"agree": 5, "disagree": 0}, "on_each_pair's_order": {"agree": 10, "disagree": 0}, "mean_difference": 0.044, "mean_absolute_difference_as_percent_of_the_mean_size": 0.4, "mean_absolute_difference_in_changes_between_members_as_percent_of_their_mean_size": 1.1}}}, {"quantity": "the threshold at 0 K of dissociative attachment, with the electron on what remains, in eV", "methods_and_checks": ["A threshold is the least energy that an electron has to bring for the parts at rest, with no barrier or resonance calculated, and a negative one means that the step gives out energy. Single points in PySCF, in a triple-zeta basis with diffuse functions (quadruple zeta for CCSD(T)), on ωB97X-D3(BJ) structures, with a shared spin–orbit shift and, unless the value is vertical, zero-point energy. A member may never have been made. Each ion has the lowest form that any start reached. Other isomers weren't searched for, and may lie lower. Thresholds of attachment aren't checked against measurements."], "members": [{"member": "e⁻ + PtMe3 → PtMe2⁻ + CH3 (X = Me)", "ωB97M-V": 0.35, "PBE0-D3(BJ)": 0.45, "r²SCAN-D4": 0.43, "B2GP-PLYP-D3(BJ)": 0.42, "CCSD(T)": 0.28}, {"member": "e⁻ + PtF3 → PtF2⁻ + F (X = F)", "ωB97M-V": -0.88, "PBE0-D3(BJ)": -0.81, "r²SCAN-D4": -0.48, "B2GP-PLYP-D3(BJ)": -1.05, "CCSD(T)": -1.04}, {"member": "e⁻ + PtCl3 → PtCl2⁻ + Cl (X = Cl)", "ωB97M-V": -1.79, "PBE0-D3(BJ)": -1.49, "r²SCAN-D4": -1.23, "B2GP-PLYP-D3(BJ)": -1.67, "CCSD(T)": -1.79}, {"member": "e⁻ + PtBr3 → PtBr2⁻ + Br (X = Br)", "ωB97M-V": -2.23, "PBE0-D3(BJ)": -1.79, "r²SCAN-D4": -1.53, "B2GP-PLYP-D3(BJ)": -1.85, "CCSD(T)": -2.1}, {"member": "e⁻ + PtI3 → PtI2⁻ + I (X = I)", "note": "The spin–orbit shift, which is only rough for a transition metal's ions, is 0.40 eV for this value.", "ωB97M-V": -2.6, "PBE0-D3(BJ)": -2.02, "r²SCAN-D4": -1.82, "B2GP-PLYP-D3(BJ)": -1.86, "CCSD(T)": -2.3}], "agreement": {"margin": 0.05, "all methods": {"on_each_member's_sign": {"agree": 5, "disagree": 0}, "on_each_pair's_order": {"agree": 9, "disagree": 0, "too_close_to_tell": 1}}, "PBE0-D3(BJ) against ωB97M-V": {"on_each_member's_sign": {"agree": 5, "disagree": 0}, "on_each_pair's_order": {"agree": 10, "disagree": 0}, "mean_difference": 0.298, "mean_absolute_difference_as_percent_of_the_mean_size": 19.0, "mean_absolute_difference_in_changes_between_members_as_percent_of_their_mean_size": 18.8}, "r²SCAN-D4 against ωB97M-V": {"on_each_member's_sign": {"agree": 5, "disagree": 0}, "on_each_pair's_order": {"agree": 10, "disagree": 0}, "mean_difference": 0.504, "mean_absolute_difference_as_percent_of_the_mean_size": 32.1, "mean_absolute_difference_in_changes_between_members_as_percent_of_their_mean_size": 23.4}, "B2GP-PLYP-D3(BJ) against ωB97M-V": {"on_each_member's_sign": {"agree": 5, "disagree": 0}, "on_each_pair's_order": {"agree": 9, "disagree": 0, "too_close_to_tell": 1}, "mean_difference": 0.228, "mean_absolute_difference_as_percent_of_the_mean_size": 18.9, "mean_absolute_difference_in_changes_between_members_as_percent_of_their_mean_size": 29.4}, "CCSD(T) against ωB97M-V": {"on_each_member's_sign": {"agree": 5, "disagree": 0}, "on_each_pair's_order": {"agree": 10, "disagree": 0}, "mean_difference": 0.04, "mean_absolute_difference_as_percent_of_the_mean_size": 8.4, "mean_absolute_difference_in_changes_between_members_as_percent_of_their_mean_size": 15.4}}}]}